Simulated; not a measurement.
{"formula": "LaRhPtGa2", "space_group": "P4/nmm", "property": "plasma frequency and Fermi velocity", "method": {"name": "r²SCAN", "program": "The DFT code and BoltzTraP2 26.3.1", "known_error": "In our tests on 28 metals, its plasma frequencies missed the measured ones by 13% in the median and were mostly too high, most of all in the magnets Fe and FeSn, at 1.7 and 2.6 times the measured."}, "notes": ["BoltzTraP2 interpolated the bands from 660 irreducible k-points. The sums over the Fermi surface are at 300 K, without spin–orbit coupling. The plasma frequency is Drude's, unscreened. All electrons are taken to have one mean free path λ, which isn't calculated. Correlations that make electrons heavier are left out."], "values": {"plasma_frequency_eV": 3.84, "rms_fermi_velocity_1e5_m_per_s": 4.99, "resistivity_times_mean_free_path_1e-16_ohm_m2": 17.9, "lowest_plasma_frequency_eV": 2.75, "highest_plasma_frequency_eV": 4.29, "resistivity_times_mean_free_path_along_best_axis_1e-16_ohm_m2": 14.5, "resistivity_times_mean_free_path_along_worst_axis_1e-16_ohm_m2": 34.2}, "structure": {"origin_choice": 2, "cell": {"a": 4.368, "c": 10.03}, "sites": [["La", "2c", 0.25, 0.25, 0.2421], ["Rh", "2a", 0.75, 0.25, 0], ["Pt", "2c", 0.25, 0.25, 0.6316], ["Ga", "2b", 0.75, 0.25, 0.5], ["Ga", "2c", 0.25, 0.25, 0.8817]], "relaxed_in": "r²SCAN", "starting_structure": "a calculated one from the Open Quantum Materials Database"}, "ground_state": {"method": "r²SCAN", "program": "dft", "energy_above_hull_meV_per_atom": 0, "magnetic_order": "none"}, "notes_on_the_results": {"notes": ["The plasma frequency is 4.29 eV in the ab plane and 2.75 along c, with a root mean square of 3.84. On their own k-mesh, these sums have 0.43 states per eV and atom at the Fermi level.", "The resistivity times λ is 14.5 × 10⁻¹⁶ Ω m² in the ab plane and 34.2 along c, with a harmonic mean of 17.9."]}, "run_times": {"this_property": ["r²SCAN single point with band energies (10 atoms, 256 k-points, bands at 50 k-points): 13 s on 4 vCPUs (AMD EPYC).", "r²SCAN single point with band energies, 6 runs (10 atoms, 256 k-points): from 11 s (bands at 126 k-points) to 18 s (bands at 660 k-points) on 16 vCPUs (AMD EPYC), summing to 91 s.", "BoltzTraP2, band interpolation and Boltzmann transport, 4 runs (10 atoms, 9 bands): from 4 s (50 irreducible k-points) to 6 s (660 irreducible k-points) on 4 vCPUs (AMD EPYC), summing to 19 s.", "Together these used 26 vCPU-minutes."]}}